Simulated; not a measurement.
{"formula": "Ta5Nb7", "space_group": "Cmmm", "property": "Bader charges", "method": {"name": "r²SCAN, with Bader's analysis of the density", "program": "our DFT code", "known_error": "In our tests on over 100 crystals, our DFT code's and VASP's mean charges of an element differed by 0.01 e in the median, and by about 0.3 e at most, in perchlorates, where our DFT code's match a calculation with all the electrons."}, "notes": ["Sites are numbered by element in the order of the structure's list, and are given only where an element's atoms differ by 0.05 e or more.", "A Bader charge is not an oxidation state: in a salt it's usually smaller, and in an alloy it also counts how the atoms share the space.", "Our own script averages the atoms' charges, and gives any maximum of the density on a bond between two like atoms of a non-metal or metalloid to those atoms.", "Electrons between the atoms, as in an electride, count as an atom's unless the density has a maximum there.", "The values leave out spin–orbit coupling."], "structure": {"cell": {"a": 6.61, "b": 19.824, "c": 3.301}, "sites": [["Ta", "2a", 0, 0, 0], ["Ta", "4f", 0.25, 0.25, 0.5], ["Ta", "4i", 0, 0.165, 0], ["Nb", "2b", 0.5, 0, 0], ["Nb", "4i", 0, 0.333, 0], ["Nb", "8q", 0.248, 0.4165, 0.5]], "relaxed_in": "r²SCAN", "starting_structure": "a calculated one from the Alexandria database"}, "values": {"mean_charges_e": {"Ta": -0.08, "Nb": 0.06}, "charges_of_unlike_sites_e": {"Ta1": -0.12, "Ta2": -0.05, "Ta3": -0.09, "Nb1": 0.01, "Nb2": 0.09, "Nb3": 0.05}, "mean_basin_volumes_Å3": {"Ta": 18.7, "Nb": 17.5}}, "ground_state": {"method": "r²SCAN", "program": "our DFT code", "energy_above_hull_meV_per_atom": 3, "magnetic_order": "none"}, "run_times": {"this_property": ["Our DFT code, r²SCAN single point with Bader charges (12 atoms, 440 k-points): 18 s on 16 vCPUs (AMD EPYC)."]}}